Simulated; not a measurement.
{"material": "amorphous SiO₂/largely crystalline HfO₂ with an oxide layer of 75% Ce and 25% Ga", "family": "dipole layers between amorphous silica and largely crystalline hafnia", "design": {"dopant": "Ce", "codopant": "Ga", "share": 25}, "added_cations_1e14_per_cm2": {"Ce": 5.44, "Ga": 1.81}, "method": "Learned potentials made this structure. NEP89 quenched the two films, and PET-MAD relaxed them, and then, with every mass set to 25 u, melted the middle of the stack at 5000 K, held it at 3200 K for 4.5 ps, cooled it to 1400 K in 9 ps and then to 100 K, and relaxed it. r²SCAN at 500 eV (PAW, Γ point, dipole correction) then relaxed it for up to 12 steps, towards 0.12 eV/Å. Atoms tagged 0 stayed where the potentials put them, and those tagged 2 moved as one body. The undoped stacks' and crystalline oxides' values were calculated beforehand in the DFT code, with the same PAW files. A threshold shift is the vacuum step of a blank, which is the same stack with a layer of HfO₂, less this stack's.", "check_against_measurements": "This method missed its check: for six elements, differences between mean shifts were 0.32 V off, where 0.25 was allowed and predicting no change gives 0.44. That supports a large change's direction, and not its size. The other quantities are unchecked. No measured shift was compared for Ce. No measured shift was compared for Ga.", "limits": "There is no silicon channel, gate metal or fixed charge, and the layer was put at the interface by hand. The potentials have no explicit long-range electrostatics. PET-MAD's energies favour large dipoles more than r²SCAN's do, so it probably exaggerates differences between layers. The slab's free faces can set its gap. The melt's height is fixed by an assumed volume for each oxide, which the added thickness mostly repeats.", "note": "This is one small glass. Its step scatters from glass to glass by 0.6 to 1.2 V, depending on the layer, so only the mean of many is a prediction. A state's shares are as the DFT code divides it among the atoms, and another division would give other shares.", "zero_of_the_shifts": "The blank only adds HfO₂ to HfO₂, which should shift nothing, yet its vacuum step lies 0.26 ± 0.05 V from that of the stack with no layer, for an unknown cause. So the zero of these shifts is unsure by about that much, and those from the blank were mostly more negative than the measured ones.", "threshold_shift_of_all_cells_V": {"mean": -0.463, "standard_error": 0.065, "cells": 123, "mean_from_the_stack_with_no_layer": -0.201}, "r2SCAN": {"vacuum_step_hafnia_less_silica_eV": -1.801, "slab_gap_eV": 1.628, "highest_filled_state_shares": {"Si": 0.0, "O": 0.92, "Hf": 0.05, "Ce": 0.02, "Ga": 0.0}, "lowest_empty_state_shares": {"Si": 0.0, "O": 0.04, "Hf": 0.0, "Ce": 0.96, "Ga": 0.0}, "threshold_shift_V": 0.196, "largest_force_left_eV_per_angstrom": 0.548, "dopants": {"Ce": {"effective_coordination_number": 5.26, "oxygen_bond_angstrom": 2.253, "share_of_its_oxygens_on_Si": 0.26, "share_of_its_oxygens_on_Hf": 0.67}, "Ga": {"effective_coordination_number": 3.95, "oxygen_bond_angstrom": 1.857, "share_of_its_oxygens_on_Si": 0.38, "share_of_its_oxygens_on_Hf": 0.38}}, "Si_O_Si_bridges": 43, "oxygens_on_one_Si": 10, "O_O_bonds": 0}, "structure_from_the_learned_potentials": {"cell_angstrom": [10.5, 10.5, 30.0], "elements": "Si Si O O Si O O Si O Si Si Si O O O O Si Si O O O O Si O O O O O Si O Si O O O O O Si O Si O Si O O O O O O O O O Si O Si Si Si Si O Si O O O O O Si Si O O O O O O Si O Hf O Hf O O O O O O O O O Hf O Hf Hf O O O O O O Hf Hf O Hf Hf O O O O O O Hf Hf O Hf Hf Hf O O Hf O Hf O O Hf O Hf O O Hf Hf O Hf O O O O O O Hf O O O O Hf O Hf O O O O O Ce O Ce O O O Ce O O Ga Ce Ce O O Ce O O O Ga O", "tags": "01100001000110100010110101011010010101101011100000010111000111101101010122212111112121121221121211112112222111212221222222221211222111221122111111111111111111111111111", "positions_angstrom": [[4.136, 7.156, 6.692], [7.96, 10.295, 12.89], [8.856, 0.816, 13.857], [8.192, 3.64, 9.01], [0.783, 10.255, 6.344], [3.46, 0.611, 9.376], [5.888, 6.121, 8.911], [4.893, 6.049, 11.891], [10.328, 5.417, 8.289], [1.398, 2.364, 6.838], [1.23, 7.497, 6.263], [7.824, 5.906, 11.988], [8.973, 9.681, 11.728], [1.045, 3.868, 6.414], [2.743, 2.752, 10.538], [9.166, 0.664, 9.209], [3.33, 0.616, 7.769], [4.938, 7.411, 9.308], [6.342, 5.346, 11.693], [4.761, 0.127, 7.23], [6.15, 2.931, 13.361], [6.234, 2.432, 15.946], [5.347, 4.935, 7.889], [7.372, 9.091, 13.764], [4.253, 4.158, 8.798], [8.214, 5.771, 13.541], [7.31, 9.97, 7.445], [1.21, 6.336, 10.33], [9.198, 8.154, 11.234], [4.71, 5.647, 6.573], [8.81, 3.631, 10.487], [0.608, 2.029, 8.219], [0.932, 1.259, 5.709], [1.099, 0.676, 10.479], [3.703, 7.352, 8.251], [0.883, 4.821, 12.608], [5.804, 9.42, 7.513], [5.341, 2.644, 10.824], [5.499, 3.285, 14.79], [8.168, 1.87, 7.064], [0.009, 1.505, 9.625], [9.794, 10.191, 6.94], [3.499, 5.927, 15.554], [6.747, 0.658, 12.186], [3.898, 4.828, 11.459], [0.265, 6.257, 5.82], [1.03, 7.616, 7.893], [5.348, 8.243, 6.445], [2.071, 10.156, 7.362], [5.714, 8.797, 9.017], [7.937, 3.423, 7.437], [10.199, 2.836, 10.479], [8.584, 0.428, 7.687], [2.667, 1.119, 10.707], [4.096, 3.612, 10.364], [1.012, 6.319, 11.966], [6.418, 3.913, 7.26], [10.377, 4.962, 6.727], [2.784, 7.264, 5.835], [4.586, 7.279, 10.872], [10.256, 7.371, 12.199], [8.918, 5.136, 11.048], [7.864, 2.83, 11.48], [0.256, 6.779, 9.058], [6.46, 2.243, 11.947], [7.771, 7.424, 11.438], [2.973, 2.084, 7.139], [9.674, 7.841, 9.691], [0.846, 8.879, 5.493], [2.105, 6.997, 12.971], [8.918, 4.305, 6.482], [4.998, 6.261, 15.001], [3.421, 0.31, 24.443], [10.041, 7.308, 22.979], [5.907, 2.059, 22.679], [8.388, 5.549, 20.389], [5.905, 5.558, 22.687], [5.163, 9.251, 18.227], [7.201, 3.873, 20.718], [7.091, 5.405, 18.725], [9.714, 2.063, 18.195], [5.206, 10.415, 14.999], [0.656, 9.056, 22.687], [1.797, 5.302, 18.962], [0.654, 5.559, 22.693], [1.436, 7.947, 14.622], [4.585, 5.229, 18.72], [2.128, 2.059, 24.071], [3.123, 9.132, 17.351], [8.67, 3.807, 24.448], [8.631, 2.064, 22.484], [3.257, 0.642, 12.117], [7.279, 7.527, 19.978], [3.384, 2.065, 22.487], [10.105, 0.064, 20.9], [10.041, 3.808, 22.976], [3.368, 2.038, 20.39], [1.262, 2.04, 14.624], [2.153, 5.963, 17.157], [5.899, 3.78, 19.218], [5.906, 9.057, 22.684], [1.278, 9.84, 13.888], [9.773, 4.069, 20.702], [3.382, 9.056, 22.491], [3.419, 3.808, 24.446], [8.628, 5.557, 22.491], [2.127, 5.557, 24.076], [5.764, 0.45, 19.093], [2.01, 7.383, 20.692], [1.035, 8.978, 20.266], [2.127, 9.057, 24.075], [9.583, 8.886, 16.858], [8.67, 0.311, 24.438], [8.668, 7.308, 24.449], [7.376, 9.056, 24.072], [1.96, 3.891, 16.621], [10.044, 0.308, 22.971], [6.229, 3.807, 24.497], [3.378, 5.557, 22.49], [7.378, 2.059, 24.068], [3.418, 7.307, 24.444], [4.794, 0.309, 22.973], [6.231, 0.31, 24.497], [0.978, 3.806, 24.503], [3.152, 5.82, 20.304], [7.376, 5.557, 24.074], [0.833, 5.896, 15.415], [5.576, 7.046, 18.806], [0.981, 0.309, 24.497], [0.978, 7.31, 24.507], [6.228, 7.309, 24.5], [1.673, 2.174, 19.515], [1.338, 7.99, 16.953], [8.83, 7.006, 17.169], [4.79, 3.808, 22.972], [8.63, 9.054, 22.489], [4.318, 3.811, 20.801], [9.005, 3.627, 15.909], [0.656, 2.06, 22.684], [4.791, 7.306, 22.973], [7.412, 0.101, 20.145], [8.528, 8.967, 20.407], [4.64, 0.455, 20.765], [2.222, 9.876, 19.045], [10.295, 0.336, 16.281], [5.866, 7.394, 15.816], [3.581, 7.265, 18.04], [1.958, 4.127, 14.355], [4.84, 6.578, 13.411], [8.96, 5.876, 15.483], [3.916, 2.945, 14.596], [5.827, 4.854, 15.162], [7.071, 2.123, 18.576], [8.92, 2.1, 20.098], [9.926, 8.122, 15.052], [7.737, 9.79, 16.628], [0.088, 0.597, 14.41], [1.364, 1.942, 17.356], [8.227, 1.823, 16.386], [3.158, 8.777, 15.32], [4.57, 2.12, 18.781], [3.375, 0.427, 14.32], [4.78, 7.055, 20.625], [2.874, 0.598, 16.659], [9.941, 8.975, 18.912], [6.479, 9.135, 15.342], [9.753, 7.303, 20.901]]}, "structure_after_r2SCAN": {"cell_angstrom": [10.5, 10.5, 30.0], "elements": "Si Si O O Si O O Si O Si Si Si O O O O Si Si O O O O Si O O O O O Si O Si O O O O O Si O Si O Si O O O O O O O O O Si O Si Si Si Si O Si O O O O O Si Si O O O O O O Si O Hf O Hf O O O O O O O O O Hf O Hf Hf O O O O O O Hf Hf O Hf Hf O O O O O O Hf Hf O Hf Hf Hf O O Hf O Hf O O Hf O Hf O O Hf Hf O Hf O O O O O O Hf O O O O Hf O Hf O O O O O Ce O Ce O O O Ce O O Ga Ce Ce O O Ce O O O Ga O", "tags": "01100001000110100010110101011010010101101011100000010111000111101101010122212111112121121221121211112112222111212221222222221211222111221122111111111111111111111111111", "positions_angstrom": [[4.136, 7.156, 6.692], [7.613, 10.175, 12.739], [8.466, 0.729, 13.697], [8.192, 3.64, 9.01], [0.783, 10.255, 6.344], [3.46, 0.611, 9.376], [5.888, 6.121, 8.911], [4.718, 6.11, 11.851], [10.328, 5.417, 8.289], [1.398, 2.364, 6.838], [1.23, 7.497, 6.263], [7.647, 5.857, 11.908], [8.751, 9.603, 11.683], [1.045, 3.868, 6.414], [2.672, 2.758, 10.514], [9.166, 0.664, 9.209], [3.33, 0.616, 7.769], [4.938, 7.411, 9.308], [6.138, 5.34, 11.692], [4.761, 0.127, 7.23], [6.184, 2.634, 13.544], [5.78, 2.894, 16.158], [5.347, 4.935, 7.889], [6.899, 9.051, 13.628], [4.253, 4.158, 8.798], [8.033, 5.683, 13.45], [7.31, 9.97, 7.445], [1.206, 6.338, 10.296], [9.072, 8.105, 11.17], [4.71, 5.647, 6.573], [8.733, 3.582, 10.506], [0.608, 2.029, 8.219], [0.932, 1.259, 5.709], [1.071, 0.664, 10.46], [3.703, 7.352, 8.251], [0.541, 4.733, 12.388], [5.804, 9.42, 7.513], [5.223, 2.743, 10.943], [5.244, 3.34, 14.683], [8.168, 1.87, 7.064], [-0.009, 1.511, 9.614], [9.794, 10.191, 6.94], [3.218, 5.83, 15.278], [6.505, 0.584, 11.944], [3.707, 4.885, 11.445], [0.265, 6.257, 5.82], [1.03, 7.616, 7.893], [5.348, 8.243, 6.445], [2.071, 10.156, 7.362], [5.714, 8.797, 9.017], [7.937, 3.423, 7.437], [10.129, 2.795, 10.523], [8.584, 0.428, 7.687], [2.63, 1.117, 10.671], [4.003, 3.661, 10.363], [0.852, 6.245, 11.872], [6.418, 3.913, 7.26], [10.377, 4.962, 6.727], [2.784, 7.264, 5.835], [4.487, 7.327, 10.827], [10.175, 7.377, 12.146], [8.77, 5.115, 10.997], [7.758, 2.818, 11.514], [0.256, 6.779, 9.058], [6.356, 2.2, 11.967], [7.647, 7.369, 11.354], [2.973, 2.084, 7.139], [9.622, 7.804, 9.661], [0.846, 8.879, 5.493], [1.954, 6.751, 12.94], [8.918, 4.305, 6.482], [4.684, 6.291, 14.806], [2.65, 0.086, 23.951], [9.27, 7.083, 22.488], [5.136, 1.834, 22.188], [7.612, 5.345, 19.884], [5.134, 5.333, 22.195], [4.582, 9.065, 17.813], [6.389, 3.68, 20.098], [6.367, 5.245, 18.155], [8.983, 1.651, 17.798], [4.986, 10.578, 15.15], [-0.115, 8.832, 22.195], [1.095, 5.075, 18.513], [-0.117, 5.334, 22.201], [1.05, 7.918, 14.376], [3.81, 5.049, 18.037], [1.357, 1.834, 23.58], [2.54, 9.123, 17.103], [7.899, 3.582, 23.956], [7.86, 1.839, 21.992], [3.198, 0.642, 12.086], [6.606, 7.392, 19.391], [2.612, 1.841, 21.996], [9.422, -0.114, 20.447], [9.27, 3.584, 22.484], [2.665, 1.788, 19.852], [0.93, 2.012, 14.226], [1.847, 5.726, 16.862], [5.184, 3.551, 18.496], [5.135, 8.833, 22.192], [0.938, 9.782, 13.609], [8.984, 3.855, 20.195], [2.611, 8.832, 21.999], [2.648, 3.583, 23.954], [7.857, 5.333, 21.999], [1.356, 5.332, 23.584], [5.164, 0.217, 18.745], [1.272, 7.162, 20.264], [0.557, 8.898, 19.988], [1.356, 8.832, 23.583], [9.245, 8.745, 16.534], [7.899, 0.086, 23.946], [7.897, 7.084, 23.958], [6.605, 8.832, 23.58], [1.713, 3.728, 16.204], [9.273, 0.084, 22.479], [5.458, 3.582, 24.005], [2.607, 5.333, 21.998], [6.607, 1.834, 23.576], [2.647, 7.083, 23.952], [4.023, 0.084, 22.481], [5.46, 0.086, 24.005], [0.207, 3.582, 24.011], [2.469, 5.633, 19.851], [6.605, 5.332, 23.582], [0.546, 5.786, 15.188], [4.924, 6.895, 18.307], [0.21, 0.085, 24.006], [0.207, 7.086, 24.015], [5.457, 7.084, 24.008], [0.971, 2.1, 18.993], [0.848, 8.082, 16.547], [8.495, 6.852, 16.921], [4.019, 3.583, 22.48], [7.859, 8.83, 21.997], [3.574, 3.599, 20.224], [8.928, 3.238, 15.714], [-0.115, 1.835, 22.192], [4.02, 7.081, 22.482], [6.793, -0.157, 19.792], [7.959, 8.719, 19.894], [4.002, 0.258, 20.354], [1.818, 9.906, 18.916], [9.852, 0.23, 15.906], [5.409, 7.366, 15.807], [2.852, 7.219, 17.9], [1.773, 4.079, 14.001], [4.632, 6.822, 13.286], [8.774, 5.593, 15.375], [3.724, 2.929, 14.299], [5.576, 4.938, 14.721], [6.44, 1.795, 18.219], [8.149, 1.858, 19.691], [9.521, 7.95, 14.746], [7.367, 9.675, 16.477], [-0.242, 0.567, 14.081], [0.576, 2.02, 16.893], [7.642, 1.581, 16.011], [2.849, 8.754, 15.078], [3.919, 1.83, 18.297], [3.062, 0.409, 14.255], [4.138, 6.772, 20.181], [2.17, 0.511, 16.353], [9.56, 8.784, 18.579], [6.046, 9.088, 15.254], [8.945, 6.995, 20.439]]}, "run_times": ["melt and quench of 2 cells with the learned potential PET-MAD, 64 runs (167 atoms): 2,063 to 5,001 s each on 4 vCPUs (AMD EPYC, Intel Xeon).", "r²SCAN relaxation, 128 runs (167 atoms): 434 to 13,799 s each on 16 vCPUs (AMD EPYC, Intel Xeon).", "HSE06 single point, 4 runs (167 atoms): 563 to 1,136 s each on 16 vCPUs (AMD EPYC, Intel Xeon)."]}